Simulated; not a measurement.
{"formula": "C8H12CuN18O6", "space_group": "P-1", "property": "effective masses", "method": {"name": "r²SCAN+rVV10 without spin–orbit coupling or phonons, as the bare bands' conductivity masses, averaged over each edge's carriers at 300 K", "program": "The DFT code and BoltzTraP2 26.3.1"}, "notes": ["A carrier's mass is the harmonic mean over directions.", "The distance to the next band is the least at one k-point, among the states within 0.1 eV of the edge.", "A density-of-states mass is that of one band with both spins which would hold as many carriers.", "The moments are held in their order, which a real crystal may have lost at 300 K. Another order, even of nearly the same energy, can halve or double a heavy mass.", "Values are capped at 50 mₑ. A heavier mass is only rough, and the interpolation's noise can make it far too light.", "Coordinates of k are in the reciprocal axes of the conventional cell.", "The remaining notes are on the crystal's structure and ground state.", "Without a U, the gap in r²SCAN+rVV10 of a compound with moments on an open d shell can be several times too narrow.", "r²SCAN+rVV10 can choose the wrong magnetic order, or give one to a crystal that really has none."], "caution": "Some of these results are doubtful; see the notes after them.", "values": {"electron_mass_mₑ": "over 50", "electron_masses_by_direction_mₑ": {"at 19° from the normal to the bc plane": "over 50", "at 26° from [11−1]": "over 50", "at 14° from c": "over 50"}, "electron_density_of_states_mass_mₑ": 13, "effective_density_of_conduction_states_at_300_K_per_cm3": 1.2e+21, "conduction_bottom_at": "zone-boundary point k = (0, 0.5, 0)", "distance_to_the_next_conduction_band_of_its_spin_eV": 1.96, "distance_to_the_conduction_bottom_of_the_other_spin_eV": 1.98, "hole_mass_mₑ": "over 50", "hole_masses_by_direction_mₑ": {"at 10° from [10−1]": 42, "at 18° from [101]": "over 50", "at 7° from the normal to the ac plane": "over 50"}, "hole_density_of_states_mass_mₑ": 11, "effective_density_of_valence_states_at_300_K_per_cm3": 9.1e+20, "valence_top_at": "zone-boundary point k = (0, 0.5, 0)", "distance_to_the_next_valence_band_of_its_spin_eV": 0.43, "distance_to_the_valence_top_of_the_other_spin_eV": 0.25}, "structure": {"cell": {"a": 7.441, "b": 7.774, "c": 8.589, "alpha": 65.84, "beta": 74.56, "gamma": 73.47}, "sites": [["Cu", "1a", 0, 0, 0], ["C", "2i", 0.0093, 0.4126, 0.7984], ["C", "2i", 0.1709, 0.4138, 0.867], ["C", "2i", 0.3597, 0.3361, 0.7706], ["C", "2i", 0.3953, 0.1271, 0.8052], ["O", "2i", 0.011, 0.8865, 0.7736], ["O", "2i", 0.173, 0.8196, 0.5484], ["O", "2i", 0.1903, 0.0793, 0.5762], ["N", "2i", 0.0651, 0.7386, 0.163], ["N", "2i", 0.0815, 0.4438, 0.3224], ["N", "2i", 0.1254, 0.9308, 0.6331], ["N", "2i", 0.1987, 0.6849, 0.2622], ["N", "2i", 0.2098, 0.5064, 0.3588], ["N", "2i", 0.2884, 0.9977, 0.9067], ["N", "2i", 0.388, 0.8252, 0.8961], ["N", "2i", 0.4449, 0.9676, 0.263], ["N", "2i", 0.4522, 0.154, 0.2056], ["H", "2i", 0.06, 0.3059, 0.3874], ["H", "2i", 0.156, 0.3263, 1.0049], ["H", "2i", 0.1695, 0.5607, 0.8506], ["H", "2i", 0.332, 0.9146, 0.3557], ["H", "2i", 0.3691, 0.414, 0.6307], ["H", "2i", 0.4753, 0.3619, 0.8087]], "relaxed_in": "r²SCAN+rVV10", "starting_structure": "a measured one from the Crystallography Open Database"}, "ground_state": {"method": "r²SCAN+rVV10", "program": "dft", "energy_above_hull_meV_per_atom": 432, "magnetic_order": "ferromagnetic", "kind_of_order_is_decided_in_this_method": false}, "notes_on_the_results": {"notes": ["Electrons, whose edge lies at the zone-boundary point k = (0, 0.5, 0): 68 mₑ at 19° from the normal to the bc plane, 230 at 26° from [11−1] and 410 at 14° from c, with a harmonic mean of 140. Their density-of-states mass, that of one band with both spins which would hold as many carriers as all their valleys do, is 13.0 mₑ. At the edge's own wavevector, the next band of its spin lies 2.06 eV higher. Among the states within 0.1 eV of the edge, that vertical distance falls to about 1.96 eV. The other spin's edge lies about 1.98 eV higher.", "Holes, whose edge lies at the zone-boundary point k = (0, 0.5, 0): 42.3 mₑ at 10° from [10−1], 130 at 18° from [101] and 190 at 7° from the normal to the ac plane, with a harmonic mean of 82. Their density-of-states mass, that of one band with both spins which would hold as many carriers as all their valleys do, is 11.0 mₑ. At the edge's own wavevector, the next band of its spin lies 0.51 eV lower. Among the states within 0.1 eV of the edge, that vertical distance falls to about 0.43 eV. The other spin's edge lies about 0.25 eV lower.", "The gap of these bands, 1.62 eV, is well under HSE06's, 4.08, but HSE06 can overstate the gaps of such compounds, so either may be the nearer.", "The remaining notes are on the crystal's structure and ground state.", "The magnetic order is undecided, since the lowest states are too close to rank with confidence. The spins lie 7.4 Å or more apart and hardly couple, so they would be paramagnetic at all but the lowest temperatures."], "on_the_method": {"known_error": "We have no test on magnets or on crystals of molecules or on bands as narrow as its electrons' and holes', whose masses depend strongly on the functional, and whose real carriers often hop as small polarons."}}, "run_times": {"this_property": ["r²SCAN+rVV10 single point with band energies, 4 runs (45 atoms, 96 k-points, spin-polarised): from 40 s (bands at 28 k-points) to 2.4 min (bands at 320 k-points) on 16 vCPUs (AMD EPYC), summing to 5.7 min.", "BoltzTraP2, band interpolation and Boltzmann transport (45 atoms, 6 bands, 74 irreducible k-points): 4 s on 4 vCPUs (AMD EPYC).", "Together these used 92 vCPU-minutes."]}}